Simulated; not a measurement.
{"formula": "Ir2P", "space_group": "Fm-3m", "property": "core-level shift in X-ray photoemission", "of": {"line": "Ir 4f", "reference": "iridium, in space group 225"}, "method": {"name": "r²SCAN without spin–orbit coupling, with a core electron lifted to the Fermi level on one atom in a supercell of 24 atoms, and the valence electrons relaxed (ΔSCF). Our own script subtracts the reference crystal's result", "program": "VASP 6.6.1", "known_error": "In our tests on 43 lines of metals it missed the measured shifts by 0.3 eV on average, and Pd's and Pt's in intermetallics were about 0.6 too high."}, "notes": ["A positive shift is a higher binding energy than the reference's. The initial-state part is from the level's depth in the ground state, and the screening part is positive where the hole is screened less well than in the reference. Satellites, vibrations and surfaces are left out.", "The level's depth is from the crystal's own cell, and the screening part from two runs of the supercell with the same settings, with the hole and without. There the hole's atom is a species of its own, and the others may have softer PAW files.", "The reference was calculated at its measured structure."], "structure": {"cell": {"a": 5.548}, "sites": [["Ir", "8c", 0.25, 0.25, 0.25], ["P", "4a", 0, 0, 0]], "relaxed_in": "r²SCAN", "starting_structure": "a measured one from the Crystallography Open Database"}, "values": {"binding_energy_from_the_fermi_level_eV": 60.42, "binding_energy_shift_eV": -0.38, "initial_state_part_eV": -0.79, "screening_part_eV": 0.41, "counted_from": "the Fermi level", "reference_counted_from": "the Fermi level"}, "ground_state": {"method": "r²SCAN", "program": "our DFT code", "energy_above_hull_meV_per_atom": 0, "magnetic_order": "none"}, "run_times": {"this_property": ["VASP, r²SCAN ground state with its core levels, 2 runs: 13 s (1 atom, 24×24×24 k-mesh) and 18 s (3 atoms, 17×17×17 k-mesh) on 16 vCPUs (AMD EPYC).", "VASP, r²SCAN ΔSCF core-level binding energy from a ground state and a core-hole run, 2 runs (4×4×4 k-mesh): 96 s (24 atoms) and 4.0 min (27 atoms) on 16 vCPUs.", "Together these used 98 vCPU-minutes.", "Its runs, timed or not, include those on its reference."]}}